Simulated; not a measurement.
{"material": "amorphous SiO₂/largely crystalline HfO₂ with an oxide layer of 75% Zr and 25% Mg", "family": "dipole layers between amorphous silica and largely crystalline hafnia", "design": {"dopant": "Mg", "codopant": "Zr", "share": 75}, "added_cations_1e14_per_cm2": {"Mg": 1.81, "Zr": 5.44}, "method": "Learned potentials made this structure. NEP89 quenched the two films, and PET-MAD relaxed them, and then, with every mass set to 25 u, melted the middle of the stack at 5000 K, held it at 3200 K for 4.5 ps, cooled it to 1400 K in 9 ps and then to 100 K, and relaxed it. r²SCAN at 500 eV (PAW, Γ point, dipole correction) then relaxed it for up to 12 steps, towards 0.12 eV/Å. Atoms tagged 0 stayed where the potentials put them, and those tagged 2 moved as one body. The undoped stacks' and crystalline oxides' values were calculated beforehand in the DFT code, with the same PAW files. A threshold shift is the vacuum step of a blank, which is the same stack with a layer of HfO₂, less this stack's.", "check_against_measurements": "This method missed its check: for six elements, differences between mean shifts were 0.32 V off, where 0.25 was allowed and predicting no change gives 0.44. That supports a large change's direction, and not its size. The other quantities are unchecked. No measured shift was compared for Zr.", "limits": "There is no silicon channel, gate metal or fixed charge, and the layer was put at the interface by hand. The potentials have no explicit long-range electrostatics. PET-MAD's energies favour large dipoles more than r²SCAN's do, so it probably exaggerates differences between layers. The slab's free faces can set its gap. The melt's height is fixed by an assumed volume for each oxide, which the added thickness mostly repeats.", "note": "This is one small glass. Its step scatters from glass to glass by 0.6 to 1.2 V, depending on the layer, so only the mean of many is a prediction. A state's shares are as the DFT code divides it among the atoms, and another division would give other shares.", "zero_of_the_shifts": "The blank only adds HfO₂ to HfO₂, which should shift nothing, yet its vacuum step lies 0.26 ± 0.05 V from that of the stack with no layer, for an unknown cause. So the zero of these shifts is unsure by about that much, and those from the blank were mostly more negative than the measured ones. This layer's mean shift is negative from the blank and positive from the stack with no layer, so the calculation doesn't show which way it moves a threshold.", "threshold_shift_of_all_cells_V": {"mean": -0.092, "standard_error": 0.061, "cells": 128, "mean_from_the_stack_with_no_layer": 0.173}, "r2SCAN": {"vacuum_step_hafnia_less_silica_eV": -2.191, "slab_gap_eV": 3.2, "highest_filled_state_shares": {"Si": 0.04, "O": 0.94, "Hf": 0.0, "Zr": 0.0, "Mg": 0.02}, "lowest_empty_state_shares": {"Si": 0.01, "O": 0.37, "Hf": 0.35, "Zr": 0.27, "Mg": 0.0}, "threshold_shift_V": 0.924, "largest_force_left_eV_per_angstrom": 0.156, "dopants": {"Mg": {"effective_coordination_number": 3.2, "oxygen_bond_angstrom": 1.959, "share_of_its_oxygens_on_Si": 0.86, "share_of_its_oxygens_on_Hf": 0.29}, "Zr": {"effective_coordination_number": 5.53, "oxygen_bond_angstrom": 2.081, "share_of_its_oxygens_on_Si": 0.4, "share_of_its_oxygens_on_Hf": 0.67}}, "Si_O_Si_bridges": 40, "oxygens_on_one_Si": 16, "O_O_bonds": 0}, "structure_from_the_learned_potentials": {"cell_angstrom": [10.5, 10.5, 29.0], "elements": "Si O Si O O O O O O Si O O Si O O O Si O O O Si O O O Si O O O O O Si O Si Si Si Si Si Si O O O O O Si Si O O O Si O O Si O Si Si O O Si O Si O O O O Si O O O O O Si O O O O Hf O O O O Hf O O Hf O Hf Hf O O O O O Hf O Hf O Hf O Hf Hf Hf O Hf O Hf O Hf O Hf O O Hf O O Hf O Hf O O O O O O Hf Hf Hf Hf O O O O Hf O O O O O O O O O Hf O O O O O O O Zr O Zr O O O Zr O O Zr Zr Mg Zr O O Mg O", "tags": "1101011001111011100000001111101011110001110010010010100110011011100100011222211212221212111121121112121222112221121122111211122112222222111122121111111111111111111111", "positions_angstrom": [[9.325, 4.288, 13.112], [9.815, 5.304, 11.928], [9.562, 9.841, 6.554], [0.56, 2.483, 16.257], [8.583, 8.67, 5.946], [0.01, 3.42, 13.758], [0.956, 1.547, 12.244], [3.155, 3.699, 8.109], [9.185, 4.072, 5.849], [3.478, 6.192, 11.463], [2.338, 0.457, 10.268], [10.41, 10.333, 14.287], [8.27, 8.408, 9.497], [2.905, 9.26, 7.841], [2.499, 7.485, 11.541], [6.46, 2.905, 10.513], [2.186, 8.415, 12.833], [1.441, 1.63, 7.544], [7.373, 2.01, 6.028], [2.531, 6.176, 7.559], [7.741, 3.559, 6.48], [5.068, 5.57, 7.838], [2.299, 7.861, 5.618], [6.284, 1.317, 8.3], [2.035, 1.802, 11.002], [1.427, 2.88, 9.888], [9.287, 0.18, 11.949], [3.307, 2.439, 11.816], [8.48, 1.507, 9.848], [8.574, 0.166, 7.57], [8.74, 0.044, 10.458], [7.752, 3.458, 8.136], [4.242, 9.449, 14.954], [7.219, 2.335, 9.207], [6.024, 5.975, 12.809], [6.673, 3.024, 12.12], [7.122, 0.737, 7.043], [2.515, 6.272, 5.941], [0.587, 4.054, 7.564], [5.084, 3.264, 15.144], [5.733, 4.335, 12.529], [3.474, 5.59, 9.972], [2.121, 0.061, 5.64], [1.067, 1.28, 5.976], [8.936, 6.673, 11.82], [4.037, 5.784, 5.464], [10.129, 0.573, 5.641], [1.154, 9.473, 12.214], [3.575, 5.255, 8.393], [0.416, 9.106, 7.065], [9.416, 7.795, 12.862], [7.108, 8.424, 6.644], [7.419, 6.275, 12.147], [5.492, 5.781, 6.278], [1.964, 9.177, 6.515], [7.446, 9.522, 10.385], [5.817, 9.761, 14.822], [1.657, 3.068, 8.281], [7.347, 8.009, 8.204], [0.894, 3.559, 15.094], [9.664, 9.457, 9.548], [6.373, 9.893, 6.485], [3.505, 9.04, 13.541], [3.06, 5.144, 12.628], [0.214, 0.204, 12.721], [0.985, 2.749, 5.266], [1.237, 5.369, 5.393], [5.892, 6.142, 14.384], [6.233, 7.219, 6.012], [6.572, 4.59, 5.952], [0.334, 4.105, 5.964], [8.852, 7.114, 10.249], [2.312, 3.985, 18.136], [2.288, 8.228, 21.913], [0.525, 3.295, 23.728], [4.037, 7.115, 22.2], [5.782, 5.708, 21.714], [0.606, 1.608, 20.022], [0.506, 4.333, 19.875], [7.541, 0.488, 23.665], [5.831, 0.224, 19.581], [4.033, 3.299, 23.726], [0.531, 0.486, 23.671], [4.03, 1.864, 22.202], [5.759, 6.679, 17.811], [0.537, 7.112, 22.206], [9.233, 5.351, 19.626], [7.528, 3.298, 23.724], [7.438, 4.556, 16.565], [7.487, 1.57, 20.012], [0.488, 9.63, 19.868], [4.026, 4.322, 20.0], [9.279, 4.447, 23.301], [9.488, 4.168, 17.862], [5.753, 5.457, 19.54], [2.275, 0.451, 21.716], [9.211, 0.239, 19.601], [3.785, 0.487, 15.381], [5.511, 5.102, 16.057], [2.278, 4.447, 23.302], [2.279, 0.16, 19.615], [5.78, 2.979, 21.906], [4.069, 8.191, 18.28], [4.029, 5.738, 23.668], [0.526, 1.861, 22.199], [4.043, 8.547, 23.728], [7.537, 8.134, 18.331], [0.58, 6.851, 20.016], [5.782, 4.448, 23.296], [7.536, 8.547, 23.726], [5.787, 8.231, 21.905], [9.927, 8.393, 14.678], [7.478, 4.295, 19.528], [9.28, 5.707, 21.721], [2.274, 5.443, 19.599], [6.003, 1.876, 13.04], [9.29, 9.7, 23.297], [9.29, 8.229, 21.913], [1.414, 7.61, 14.044], [2.37, 2.993, 14.696], [5.833, 9.254, 17.997], [0.541, 8.544, 23.734], [4.073, 9.589, 19.783], [3.974, 2.845, 18.58], [7.539, 2.802, 17.906], [7.532, 1.863, 22.195], [5.789, 9.697, 23.296], [7.436, 6.855, 19.985], [2.256, 9.235, 18.123], [5.784, 0.455, 21.714], [7.528, 5.74, 23.673], [7.536, 7.114, 22.201], [4.033, 0.488, 23.67], [2.278, 2.975, 21.916], [9.285, 0.454, 21.71], [2.273, 5.703, 21.718], [2.327, 6.726, 17.937], [2.406, 1.464, 17.995], [4.056, 6.876, 19.93], [5.672, 1.624, 18.103], [0.531, 5.736, 23.678], [2.288, 9.697, 23.302], [5.4, 4.117, 17.918], [9.279, 2.982, 21.908], [3.992, 1.569, 20.119], [8.21, 3.27, 12.511], [0.716, 5.098, 15.675], [9.232, 9.283, 18.06], [3.75, 8.29, 16.044], [0.483, 8.169, 18.416], [7.517, 9.525, 19.838], [3.819, 3.479, 13.365], [8.457, 7.558, 15.777], [8.777, 5.198, 14.308], [0.488, 7.827, 16.344], [2.209, 6.714, 15.828], [3.57, 5.372, 15.73], [4.944, 6.738, 11.889], [5.919, 1.318, 15.038], [9.074, 5.631, 16.227], [1.667, 9.612, 9.226], [0.526, 2.853, 18.366], [9.241, 1.654, 18.18], [7.405, 1.838, 16.104], [2.207, 1.375, 16.008], [9.21, 6.71, 18.134]]}, "structure_after_r2SCAN": {"cell_angstrom": [10.5, 10.5, 29.0], "elements": "Si O Si O O O O O O Si O O Si O O O Si O O O Si O O O Si O O O O O Si O Si Si Si Si Si Si O O O O O Si Si O O O Si O O Si O Si Si O O Si O Si O O O O Si O O O O O Si O O O O Hf O O O O Hf O O Hf O Hf Hf O O O O O Hf O Hf O Hf O Hf Hf Hf O Hf O Hf O Hf O Hf O O Hf O O Hf O Hf O O O O O O Hf Hf Hf Hf O O O O Hf O O O O O O O O O Hf O O O O O O O Zr O Zr O O O Zr O O Zr Zr Mg Zr O O Mg O", "tags": "1101011001111011100000001111101011110001110010010010100110011011100100011222211212221212111121121112121222112221121122111211122112222222111122121111111111111111111111", "positions_angstrom": [[9.024, 4.324, 12.898], [9.661, 5.36, 11.819], [9.562, 9.841, 6.554], [0.072, 2.55, 16.013], [8.583, 8.67, 5.946], [-0.339, 3.398, 13.539], [0.893, 1.644, 12.122], [3.155, 3.699, 8.109], [9.185, 4.072, 5.849], [3.332, 6.439, 11.318], [2.746, 0.608, 10.487], [10.528, 10.525, 14.248], [8.184, 8.501, 9.509], [2.905, 9.26, 7.841], [2.429, 7.828, 11.193], [6.149, 3.02, 10.349], [1.973, 8.583, 12.604], [1.441, 1.63, 7.544], [7.373, 2.01, 6.028], [2.531, 6.176, 7.559], [7.741, 3.559, 6.48], [5.068, 5.57, 7.838], [2.299, 7.861, 5.618], [6.284, 1.317, 8.3], [2.112, 1.935, 11.032], [1.424, 2.874, 9.87], [9.086, 0.288, 12.078], [3.153, 2.814, 11.932], [8.258, 1.568, 9.998], [8.574, 0.166, 7.57], [8.52, 0.09, 10.568], [7.752, 3.458, 8.136], [3.914, 9.583, 14.766], [7.103, 2.397, 9.2], [5.85, 6.102, 12.624], [6.336, 3.137, 11.958], [7.122, 0.737, 7.043], [2.515, 6.272, 5.941], [0.587, 4.054, 7.564], [4.8, 3.442, 14.987], [5.449, 4.483, 12.404], [3.406, 5.639, 9.944], [2.121, 0.061, 5.64], [1.067, 1.28, 5.976], [8.783, 6.714, 11.671], [4.037, 5.784, 5.464], [10.129, 0.573, 5.641], [0.905, 9.597, 11.983], [3.575, 5.255, 8.393], [0.416, 9.106, 7.065], [9.204, 7.862, 12.716], [7.108, 8.424, 6.644], [7.244, 6.327, 11.929], [5.492, 5.781, 6.278], [1.964, 9.177, 6.515], [7.268, 9.503, 10.475], [5.491, 9.904, 14.711], [1.657, 3.068, 8.281], [7.347, 8.009, 8.204], [0.504, 3.61, 14.886], [9.465, 9.589, 9.645], [6.373, 9.893, 6.485], [3.288, 9.188, 13.302], [2.736, 5.6, 12.55], [0.109, 0.367, 12.627], [0.985, 2.749, 5.266], [1.237, 5.369, 5.393], [5.699, 6.316, 14.198], [6.233, 7.219, 6.012], [6.572, 4.59, 5.952], [0.334, 4.105, 5.964], [8.817, 7.161, 10.13], [1.894, 4.127, 17.798], [1.842, 8.373, 21.588], [0.079, 3.44, 23.403], [3.591, 7.259, 21.875], [5.337, 5.853, 21.389], [0.176, 1.729, 19.72], [0.111, 4.451, 19.608], [7.095, 0.633, 23.34], [5.377, 0.363, 19.248], [3.587, 3.444, 23.401], [0.086, 0.631, 23.346], [3.585, 2.008, 21.876], [5.31, 6.791, 17.506], [0.091, 7.256, 21.881], [8.855, 5.499, 19.31], [7.083, 3.442, 23.399], [7.092, 4.764, 16.344], [7.0, 1.727, 19.677], [0.043, 9.749, 19.559], [3.598, 4.437, 19.657], [8.834, 4.592, 22.976], [9.176, 4.394, 17.553], [5.34, 5.576, 19.257], [1.83, 0.596, 21.391], [8.79, 0.396, 19.285], [3.371, 0.569, 15.196], [5.223, 5.344, 15.868], [1.833, 4.591, 22.976], [1.827, 0.296, 19.289], [5.335, 3.124, 21.581], [3.618, 8.32, 17.997], [3.584, 5.883, 23.342], [0.081, 2.006, 21.874], [3.597, 8.692, 23.403], [7.119, 8.302, 18.037], [0.16, 6.983, 19.683], [5.336, 4.593, 22.97], [7.091, 8.692, 23.401], [5.342, 8.376, 21.58], [9.635, 8.604, 14.454], [7.096, 4.466, 19.234], [8.834, 5.852, 21.396], [1.866, 5.551, 19.286], [5.833, 1.94, 12.904], [8.844, 9.844, 22.972], [8.845, 8.374, 21.588], [1.183, 7.766, 13.783], [1.998, 3.065, 14.581], [5.387, 9.366, 17.723], [0.096, 8.689, 23.408], [3.612, 9.731, 19.474], [3.537, 2.956, 18.209], [7.09, 2.953, 17.623], [7.086, 2.008, 21.87], [5.344, 9.841, 22.971], [6.973, 7.023, 19.675], [1.799, 9.362, 17.789], [5.338, 0.599, 21.389], [7.082, 5.885, 23.348], [7.091, 7.259, 21.876], [3.588, 0.633, 23.345], [1.832, 3.12, 21.591], [8.84, 0.599, 21.385], [1.827, 5.848, 21.393], [1.972, 6.826, 17.616], [1.934, 1.578, 17.674], [3.627, 7.006, 19.636], [5.218, 1.712, 17.711], [0.085, 5.881, 23.353], [1.842, 9.842, 22.977], [5.04, 4.217, 17.654], [8.833, 3.126, 21.583], [3.557, 1.719, 19.771], [7.896, 3.407, 12.234], [0.384, 5.178, 15.386], [8.821, 9.462, 17.718], [3.389, 8.365, 15.783], [0.041, 8.3, 18.109], [7.099, 9.692, 19.514], [3.445, 3.95, 13.462], [8.128, 7.742, 15.442], [8.445, 5.219, 14.097], [0.091, 7.804, 16.044], [1.868, 6.776, 15.52], [3.265, 5.457, 15.25], [4.8, 6.957, 11.748], [5.566, 1.468, 14.85], [8.759, 5.813, 15.936], [2.459, 9.505, 9.615], [0.122, 2.985, 18.068], [8.811, 1.86, 17.943], [7.102, 2.012, 15.85], [1.607, 1.249, 15.623], [8.771, 6.906, 17.858]]}, "run_times": ["melt and quench of 2 cells with the learned potential PET-MAD, 64 runs (166 atoms): 2,265 to 5,915 s each on 4 vCPUs (AMD EPYC, Intel Xeon).", "r²SCAN relaxation, 128 runs (166 atoms): 116 to 1,186 s each on 16 vCPUs (AMD EPYC, Intel Xeon).", "HSE06 single point, 4 runs (166 atoms): 663 to 795 s each on 16 vCPUs (AMD EPYC, Intel Xeon)."]}